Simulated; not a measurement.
{"formula": "Ta2NbTe2S4", "space_group": "P3m1", "property": "relaxed structure and formation energy", "method": {"name": "r²SCAN+rVV10", "program": "dft", "known_error": "On layered crystals in our tests, it missed measured formation enthalpies by 0.08 eV per atom and volumes by 1.9% on average. Its competing phases and elements may have used any of our builds. Put on one zero, their energies agreed within 0.13 meV per atom in nine of ten, but about one magnetic run in fifty ended in another state."}, "notes": ["A learned potential took the relaxation's first steps, and DFT finished it. No distortion of lower symmetry was looked for, except any that an order of spins or orbitals brings, so the crystal may be unstable against one.", "The values with spin–orbit coupling rest on a further run, with no atom moved and the spins started along c. All the others leave it out.", "The hull is built from a list of measured and predicted phases of these elements, in the same method. Most of those were relaxed by a learned potential and then loosely by DFT, which in a few left the potential's cell as it was.", "In our tests the cohesive energies of 22 transition metals missed by 0.4 eV per atom on average, and a compound carries its elements' errors in proportion.", "The states at the Fermi level are averaged over about 0.1 eV.", "A label such as Ta1 counts that element's sites, in the structure's order.", "The formation energy is relative to bcc Ta, bcc Nb, trigonal Te and orthorhombic S₈.", "Our list of phases has no other structure of this formula, so none was compared.", "The magnetic orders were compared without spin–orbit coupling, which is strong on Ta, and can change which is lowest.", "r²SCAN+rVV10 can give a metal moments that are too large, or that the real one lacks, and can choose the wrong order."], "caution": "Some of these results are doubtful; see the notes after them.", "structure": {"cell": {"a": 3.387, "c": 20.253}, "sites": [["Ta", "1a", 0, 0, 0], ["Ta", "1b", "1/3", "2/3", 0.3017], ["Nb", "1a", 0, 0, 0.6373], ["Te", "1b", "1/3", "2/3", 0.5389], ["Te", "1b", "1/3", "2/3", 0.7355], ["S", "1a", 0, 0, 0.2261], ["S", "1a", 0, 0, 0.3779], ["S", "1b", "1/3", "2/3", 0.0757], ["S", "1b", "1/3", "2/3", 0.9239]], "relaxed_in": "r²SCAN+rVV10", "before_relaxation": {"source": "a calculated one from the Alexandria database", "space_group": "P3m1", "cell": {"a": 3.405, "c": 21.71}, "sites": [["Ta", "1a", 0, 0, 0], ["Ta", "1b", "1/3", "2/3", 0.3115], ["Nb", "1a", 0, 0, 0.6415], ["Te", "1b", "1/3", "2/3", 0.5492], ["Te", "1b", "1/3", "2/3", 0.7336], ["S", "1a", 0, 0, 0.2406], ["S", "1a", 0, 0, 0.3829], ["S", "1b", "1/3", "2/3", 0.0709], ["S", "1b", "1/3", "2/3", 0.9287]]}}, "values": {"formation_energy_eV_per_atom": -0.925, "energy_above_hull_meV_per_atom": 119, "cohesive_energy_eV_per_atom": 5.45, "band_gap_eV": 0.0, "states_at_fermi_level_per_eV_per_atom": 0.64, "unenhanced_sommerfeld_coefficient_mJ_per_K2_per_mol_of_atoms": 1.51, "density_g_per_cm3": 6.92, "volume_Å3_per_atom": 22.36, "magnetic_order": "ferrimagnetic", "kind_of_order_is_decided_in_this_method": false, "net_moment_μB_per_formula_unit": 0.53, "formation_energy_with_spin_orbit_eV_per_atom": -0.921, "band_gap_with_spin_orbit_eV": 0.0, "states_at_fermi_level_with_spin_orbit_per_eV_per_atom": 0.67, "dimensions_of_bonding": 2, "is_polar": true, "nearest_neighbours_Å": {"Ta–S": 2.48, "Nb–Te": 2.79}, "neighbours": {"Ta1 and Ta2": "6 S at 2.48 to 2.49 Å and 6 Ta at 3.39 Å [TaS₆ trigonal prism]", "Nb": "6 Te at 2.79 Å and 6 Nb at 3.39 Å [NbTe₆ trigonal prism]", "Te1 and Te2": "3 Nb at 2.79 Å", "S1, S2, S3 and S4": "3 Ta at 2.48 to 2.49 Å"}, "lowest_mixture_of_other_formulas": [{"formula": "Ta4NbS8", "space_group": "P6_3/mmc", "share_of_atoms": 0.722, "formation_energy_eV_per_atom": -1.297, "structure_is_by_analogy": true}, {"formula": "NbTe4", "space_group": "P4/ncc", "share_of_atoms": 0.278, "formation_energy_eV_per_atom": -0.385, "structure_is_from": "the Materials Project"}], "energy_above_that_mixture_meV_per_atom": 119}, "notes_on_the_results": {"notes": ["Through its 6 S, each Ta shares edges with 6 Ta. Through its 6 Te, Nb shares edges with 6 Nb.", "The strongest bonds, judged by their lengths, form layers, and the shortest contact between those is S–S at 3.62 Å.", "The magnetic order is undecided, since the lowest states are too close to rank with confidence."]}, "run_times": {"relaxation_and_ground_state": ["The learned potential PET-MAD, first guess at the structure, which DFT may not use (9 atoms): 14 s on 4 vCPUs (AMD EPYC).", "r²SCAN+rVV10 single point, 2 runs (9 atoms): 10 s (98 k-points, spin-polarised) and 13 s (288 k-points, light settings) on 4 vCPUs (AMD EPYC).", "r²SCAN+rVV10 single point, 17 runs (spin-polarised, light settings): from 10 s (9 atoms, 288 k-points) to 88 s (36 atoms, 72 k-points) on 16 vCPUs, summing to 8.8 min.", "r²SCAN+rVV10 relaxation, 4 runs (spin-polarised): from 22 s (9 atoms, 450 k-points, 2 steps) to 32 s (9 atoms, 225 k-points, 6 steps) on 16 vCPUs, summing to 1.9 min.", "r²SCAN+rVV10 single point with band energies (9 atoms, 450 k-points, bands at 168 k-points, spin-polarised): 31 s on 16 vCPUs (AMD EPYC).", "r²SCAN+rVV10 single point with density of states (9 atoms, 144 k-points, 1,152-point k-mesh for the density of states, spin-polarised): 17 s on 16 vCPUs (AMD EPYC).", "r²SCAN+rVV10+SOC single point with density of states (9 atoms, 144 k-points, 1,152-point k-mesh for the density of states): 56 s on 16 vCPUs (AMD EPYC).", "Together these used 3.4 vCPU-hours."]}}